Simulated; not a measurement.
{"material": "amorphous SiO₂/largely crystalline HfO₂ with an oxide layer of 50% Al and 50% Sc", "family": "dipole layers between amorphous silica and largely crystalline hafnia", "design": {"dopant": "Sc", "codopant": "Al", "share": 50}, "added_cations_1e14_per_cm2": {"Al": 3.63, "Sc": 3.63}, "method": "Learned potentials made this structure. NEP89 quenched the two films, and PET-MAD relaxed them, and then, with every mass set to 25 u, melted the middle of the stack at 5000 K, held it at 3200 K for 4.5 ps, cooled it to 1400 K in 9 ps and then to 100 K, and relaxed it. r²SCAN at 500 eV (PAW, Γ point, dipole correction) then relaxed it for up to 12 steps, towards 0.12 eV/Å. Atoms tagged 0 stayed where the potentials put them, and those tagged 2 moved as one body. The undoped stacks' and crystalline oxides' values were calculated beforehand in the DFT code, with the same PAW files. A threshold shift is the vacuum step of a blank, which is the same stack with a layer of HfO₂, less this stack's.", "check_against_measurements": "This method missed its check: for six elements, differences between mean shifts were 0.32 V off, where 0.25 was allowed and predicting no change gives 0.44. That supports a large change's direction, and not its size. The other quantities are unchecked. Measured with Al alone, in other stacks: +40 mV for each 10¹⁴/cm² (Suarez-Segovia et al., IEEE Electron Device Letters), and +0.12 V for 0.56 nm of its oxide (Zheng et al., IEEE Transactions on Electron Devices, 2022). Measured with Sc alone, in other stacks: −0.05 V for a whole film of its oxide, with fixed charge taken out (Adachi et al., ECS Transactions 11(4), 157, 2007).", "limits": "There is no silicon channel, gate metal or fixed charge, and the layer was put at the interface by hand. The potentials have no explicit long-range electrostatics. PET-MAD's energies favour large dipoles more than r²SCAN's do, so it probably exaggerates differences between layers. The slab's free faces can set its gap. The melt's height is fixed by an assumed volume for each oxide, which the added thickness mostly repeats.", "note": "This is one small glass. Its step scatters from glass to glass by 0.6 to 1.2 V, depending on the layer, so only the mean of many is a prediction. A state's shares are as the DFT code divides it among the atoms, and another division would give other shares.", "zero_of_the_shifts": "The blank only adds HfO₂ to HfO₂, which should shift nothing, yet its vacuum step lies 0.26 ± 0.05 V from that of the stack with no layer, for an unknown cause. So the zero of these shifts is unsure by about that much, and those from the blank were mostly more negative than the measured ones. This layer's mean shift is negative from the blank and positive from the stack with no layer, so the calculation doesn't show which way it moves a threshold.", "threshold_shift_of_all_cells_V": {"mean": -0.108, "standard_error": 0.071, "cells": 127, "mean_from_the_stack_with_no_layer": 0.156}, "r2SCAN": {"vacuum_step_hafnia_less_silica_eV": -1.492, "slab_gap_eV": 3.988, "highest_filled_state_shares": {"Si": 0.02, "O": 0.95, "Hf": 0.0, "Al": 0.01, "Sc": 0.02}, "lowest_empty_state_shares": {"Si": 0.0, "O": 0.45, "Hf": 0.55, "Al": 0.0, "Sc": 0.0}, "threshold_shift_V": -0.048, "largest_force_left_eV_per_angstrom": 0.119, "dopants": {"Al": {"effective_coordination_number": 3.91, "oxygen_bond_angstrom": 1.758, "share_of_its_oxygens_on_Si": 0.5, "share_of_its_oxygens_on_Hf": 0.43}, "Sc": {"effective_coordination_number": 5.08, "oxygen_bond_angstrom": 2.094, "share_of_its_oxygens_on_Si": 0.4, "share_of_its_oxygens_on_Hf": 0.6}}, "Si_O_Si_bridges": 42, "oxygens_on_one_Si": 12, "O_O_bonds": 0}, "structure_from_the_learned_potentials": {"cell_angstrom": [10.5, 10.5, 29.0], "elements": "Si O Si O O O O Si Si Si O Si Si O O O O O Si O O O Si Si O O Si O O Si Si O Si O O O O O Si O O Si O O O O O Si Si O O O O Si Si O O O O O O Si Si O O O O Si O Si O O O Hf Hf O Hf Hf O Hf Hf O O O O O O O O O Hf Hf Hf O O O O O O O Hf Hf Hf Hf O O O O Hf O O O Hf O O Hf O O O O O Hf O O O O O Hf O O O O Hf O Hf Hf Hf Hf O O O O O Hf O O Al Al Sc Al Sc Sc O O O O O O Sc O O Al O O", "tags": "11111001000011011001110101010110000100111000010100101100000111001011101122211121121121111122211112121112121211111212221211212212111211111211122111111111111111111111", "positions_angstrom": [[6.295, 6.931, 9.722], [10.314, 8.761, 14.821], [1.785, 4.357, 10.758], [1.852, 7.805, 14.148], [7.366, 0.293, 10.146], [4.228, 0.771, 6.133], [3.615, 0.023, 8.488], [10.425, 6.669, 10.25], [8.544, 1.323, 6.249], [1.654, 8.799, 6.754], [7.317, 7.693, 6.23], [6.32, 3.353, 6.285], [1.078, 3.314, 13.571], [7.51, 3.736, 9.987], [10.498, 6.438, 8.674], [6.506, 5.937, 10.996], [0.976, 5.73, 11.023], [3.289, 8.769, 6.584], [4.272, 9.977, 7.103], [6.705, 8.396, 10.196], [0.698, 9.854, 12.493], [7.333, 8.266, 15.189], [1.027, 1.058, 5.965], [6.088, 3.256, 9.276], [3.034, 5.487, 8.15], [5.186, 2.258, 10.124], [7.544, 6.204, 6.873], [8.992, 6.064, 10.665], [8.376, 9.32, 8.114], [5.124, 1.508, 11.567], [7.824, 4.996, 10.997], [3.107, 3.1, 7.259], [0.102, 6.146, 7.095], [7.594, 2.522, 5.701], [7.888, 10.376, 5.833], [6.432, 1.991, 12.391], [9.104, 5.886, 6.566], [1.35, 9.315, 8.295], [1.114, 9.32, 13.967], [9.798, 0.048, 10.048], [1.448, 3.321, 11.97], [2.081, 4.222, 7.795], [1.308, 1.248, 7.57], [0.946, 4.78, 6.787], [2.177, 1.953, 5.186], [3.792, 1.872, 12.372], [8.712, 1.345, 7.894], [6.566, 9.711, 11.113], [7.343, 9.203, 6.834], [6.665, 4.953, 6.293], [8.137, 4.501, 12.503], [1.139, 9.95, 5.706], [5.119, 10.393, 11.283], [4.034, 5.511, 9.403], [8.544, 0.18, 9.018], [5.803, 9.532, 7.225], [6.145, 2.661, 7.764], [0.892, 7.412, 6.445], [7.179, 6.339, 8.452], [0.313, 2.049, 14.279], [1.465, 3.744, 9.264], [0.491, 9.807, 10.86], [2.012, 0.276, 8.682], [4.918, 3.121, 5.448], [3.328, 4.879, 10.721], [10.025, 1.533, 5.604], [1.737, 0.229, 10.284], [6.236, 8.752, 14.064], [5.27, 4.599, 9.008], [3.613, 2.255, 5.959], [4.681, 6.992, 9.49], [6.954, 9.275, 12.674], [2.09, 9.772, 21.965], [9.096, 8.101, 23.095], [0.357, 5.664, 21.487], [0.102, 6.212, 19.415], [9.141, 2.748, 20.884], [9.183, 2.073, 16.002], [9.106, 4.675, 21.992], [3.956, 5.715, 17.49], [5.766, 7.868, 19.294], [7.347, 6.856, 23.223], [8.887, 2.2, 18.883], [7.397, 1.238, 20.732], [5.594, 1.709, 22.669], [0.429, 8.899, 19.524], [7.308, 9.104, 19.657], [0.786, 6.25, 16.439], [8.49, 3.408, 14.753], [5.715, 2.113, 19.034], [3.837, 0.374, 22.502], [7.338, 0.373, 22.514], [5.594, 8.11, 23.088], [3.941, 6.492, 19.493], [3.842, 3.781, 20.468], [8.556, 4.816, 17.353], [2.047, 1.809, 18.974], [3.849, 9.296, 23.805], [8.848, 7.623, 17.352], [9.097, 1.705, 22.685], [0.46, 0.348, 18.742], [1.808, 1.594, 15.871], [3.868, 0.608, 18.676], [3.857, 5.668, 21.485], [2.381, 4.691, 18.031], [2.096, 1.709, 22.667], [7.373, 6.46, 19.588], [2.085, 7.202, 21.288], [7.165, 3.646, 18.232], [3.893, 1.255, 20.685], [9.038, 10.065, 18.197], [5.694, 10.351, 17.825], [2.119, 2.765, 20.816], [5.607, 4.682, 21.982], [5.597, 4.571, 17.602], [0.336, 0.371, 22.512], [5.587, 7.201, 21.283], [3.846, 6.854, 23.226], [9.138, 6.343, 14.803], [0.342, 9.291, 23.814], [4.099, 9.154, 19.619], [7.517, 6.408, 16.363], [7.336, 9.294, 23.814], [5.267, 2.439, 14.836], [2.106, 4.679, 21.984], [0.347, 6.85, 23.232], [7.332, 3.799, 20.341], [7.362, 5.666, 21.485], [0.363, 3.737, 20.377], [0.423, 3.121, 16.708], [7.283, 2.027, 17.004], [5.595, 9.774, 21.953], [7.349, 0.571, 18.806], [0.198, 0.621, 16.672], [0.445, 4.911, 17.75], [9.091, 7.953, 19.313], [5.531, 2.787, 20.955], [2.093, 8.104, 23.094], [8.178, 0.463, 15.351], [6.651, 5.354, 14.895], [0.188, 1.154, 20.655], [9.099, 7.198, 21.287], [9.09, 9.768, 21.968], [2.411, 8.126, 19.209], [0.226, 8.203, 10.642], [5.174, 9.725, 14.877], [5.11, 5.818, 14.207], [9.114, 4.843, 13.946], [8.911, 9.348, 16.115], [4.034, 2.958, 13.678], [6.701, 3.372, 13.723], [5.646, 0.897, 15.968], [3.06, 7.662, 17.323], [5.155, 7.533, 13.778], [2.077, 10.317, 14.802], [0.361, 4.741, 13.824], [2.213, 9.955, 18.229], [5.853, 7.169, 17.405], [3.574, 8.11, 15.352], [4.867, 4.429, 13.213], [3.645, 1.273, 16.717], [0.313, 6.945, 14.95], [2.476, 3.146, 14.477], [3.896, 6.079, 15.467]]}, "structure_after_r2SCAN": {"cell_angstrom": [10.5, 10.5, 29.0], "elements": "Si O Si O O O O Si Si Si O Si Si O O O O O Si O O O Si Si O O Si O O Si Si O Si O O O O O Si O O Si O O O O O Si Si O O O O Si Si O O O O O O Si Si O O O O Si O Si O O O Hf Hf O Hf Hf O Hf Hf O O O O O O O O O Hf Hf Hf O O O O O O O Hf Hf Hf Hf O O O O Hf O O O Hf O O Hf O O O O O Hf O O O O O Hf O O O O Hf O Hf Hf Hf Hf O O O O O Hf O O Al Al Sc Al Sc Sc O O O O O O Sc O O Al O O", "tags": "11111001000011011001110101010110000100111000010100101100000111001011101122211121121121111122211112121112121211111212221211212212111211111211122111111111111111111111", "positions_angstrom": [[6.266, 6.98, 9.681], [10.298, 8.927, 14.74], [1.759, 4.386, 10.713], [1.796, 7.943, 13.972], [7.318, 0.372, 10.059], [4.228, 0.771, 6.133], [3.615, 0.023, 8.488], [10.432, 6.729, 10.235], [8.544, 1.323, 6.249], [1.654, 8.799, 6.754], [7.317, 7.693, 6.23], [6.32, 3.353, 6.285], [1.032, 3.408, 13.48], [7.517, 3.816, 9.916], [10.498, 6.438, 8.674], [6.494, 6.006, 10.966], [0.933, 5.74, 11.004], [3.289, 8.769, 6.584], [4.272, 9.977, 7.103], [6.65, 8.466, 10.1], [0.617, 10.01, 12.451], [7.295, 8.424, 14.996], [1.027, 1.058, 5.965], [6.087, 3.297, 9.254], [3.034, 5.487, 8.15], [5.164, 2.33, 10.112], [7.544, 6.204, 6.873], [8.956, 6.228, 10.626], [8.376, 9.32, 8.114], [5.099, 1.568, 11.544], [7.833, 5.097, 10.899], [3.107, 3.1, 7.259], [0.102, 6.146, 7.095], [7.594, 2.522, 5.701], [7.888, 10.376, 5.833], [6.423, 2.036, 12.346], [9.104, 5.886, 6.566], [1.35, 9.315, 8.295], [1.09, 9.464, 13.886], [9.759, 0.047, 10.063], [1.422, 3.336, 11.9], [2.081, 4.222, 7.795], [1.308, 1.248, 7.57], [0.946, 4.78, 6.787], [2.177, 1.953, 5.186], [3.781, 1.938, 12.365], [8.712, 1.345, 7.894], [6.52, 9.792, 11.0], [7.343, 9.203, 6.834], [6.665, 4.953, 6.293], [8.178, 4.559, 12.372], [1.139, 9.95, 5.706], [5.074, 10.459, 11.223], [4.028, 5.533, 9.394], [8.544, 0.18, 9.018], [5.803, 9.532, 7.225], [6.145, 2.661, 7.764], [0.892, 7.412, 6.445], [7.179, 6.339, 8.452], [0.262, 2.149, 14.174], [1.442, 3.745, 9.241], [0.487, 9.856, 10.838], [2.012, 0.276, 8.682], [4.918, 3.121, 5.448], [3.299, 4.908, 10.696], [10.025, 1.533, 5.604], [1.719, 0.284, 10.268], [6.215, 8.9, 13.871], [5.267, 4.637, 8.985], [3.613, 2.255, 5.959], [4.653, 7.022, 9.466], [6.999, 9.404, 12.529], [2.039, 10.077, 21.678], [9.045, 8.405, 22.809], [0.306, 5.969, 21.2], [0.065, 6.513, 19.161], [9.093, 3.05, 20.608], [9.144, 2.257, 15.866], [9.054, 4.979, 21.706], [3.907, 5.978, 17.232], [5.699, 8.188, 19.011], [7.295, 7.16, 22.937], [8.856, 2.455, 18.611], [7.348, 1.559, 20.463], [5.543, 2.013, 22.383], [0.384, 9.176, 19.291], [7.247, 9.387, 19.453], [0.731, 6.423, 16.285], [8.44, 3.599, 14.648], [5.652, 2.403, 18.773], [3.786, 0.678, 22.216], [7.287, 0.677, 22.227], [5.542, 8.414, 22.802], [3.901, 6.782, 19.215], [3.792, 4.085, 20.19], [8.538, 5.031, 17.144], [1.998, 2.067, 18.664], [3.797, 9.6, 23.519], [8.759, 7.846, 17.119], [9.045, 2.009, 22.399], [0.405, 0.587, 18.51], [1.784, 1.739, 15.756], [3.831, 0.862, 18.416], [3.805, 5.972, 21.199], [2.366, 4.929, 17.837], [2.044, 2.013, 22.381], [7.306, 6.754, 19.302], [2.034, 7.506, 21.002], [7.106, 3.888, 17.976], [3.827, 1.569, 20.407], [8.977, 10.293, 17.998], [5.67, 10.571, 17.617], [2.075, 3.056, 20.509], [5.556, 4.986, 21.696], [5.66, 4.948, 17.259], [0.284, 0.675, 22.226], [5.536, 7.506, 20.996], [3.795, 7.158, 22.94], [9.109, 6.526, 14.609], [0.291, 9.595, 23.527], [4.019, 9.432, 19.364], [7.415, 6.589, 16.174], [7.284, 9.598, 23.527], [5.271, 2.671, 14.735], [2.054, 4.983, 21.697], [0.296, 7.154, 22.946], [7.286, 4.099, 20.064], [7.31, 5.97, 21.198], [0.312, 4.045, 20.044], [0.384, 3.289, 16.558], [7.223, 2.245, 16.808], [5.544, 10.078, 21.667], [7.304, 0.826, 18.578], [0.119, 0.777, 16.458], [0.413, 5.084, 17.584], [9.03, 8.241, 19.05], [5.477, 3.094, 20.688], [2.041, 8.409, 22.807], [8.035, 0.659, 15.202], [6.636, 5.581, 14.623], [0.154, 1.477, 20.383], [9.048, 7.502, 21.001], [9.039, 10.073, 21.681], [2.343, 8.394, 18.923], [0.301, 8.243, 10.646], [5.156, 9.89, 14.656], [5.073, 5.996, 13.957], [9.095, 5.001, 13.816], [8.826, 9.549, 15.919], [4.001, 3.109, 13.596], [6.685, 3.538, 13.565], [5.703, 1.06, 15.733], [2.994, 7.903, 17.043], [5.125, 7.711, 13.532], [2.1, 10.417, 14.712], [0.332, 4.835, 13.714], [2.156, 10.221, 17.952], [5.751, 7.498, 17.125], [3.562, 8.334, 15.097], [4.815, 4.554, 13.044], [3.669, 1.475, 16.478], [0.262, 7.12, 14.81], [2.432, 3.265, 14.388], [3.861, 6.284, 15.217]]}, "run_times": ["melt and quench of 2 cells with the learned potential PET-MAD, 64 runs (164 atoms): 2,060 to 5,225 s each on 4 vCPUs (AMD EPYC, Intel Xeon).", "r²SCAN relaxation, 128 runs (164 atoms): 98 to 963 s each on 16 vCPUs (AMD EPYC, Intel Xeon).", "HSE06 single point, 4 runs (164 atoms): 377 to 1,376 s each on 16 vCPUs (AMD EPYC, Intel Xeon)."]}